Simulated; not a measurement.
{"formula": "Ni21InB20", "space_group": "Pm-3m", "property": "optical response and colour of a metal", "method": {"name": "r²SCAN", "program": "dft", "known_error": "In our tests on 21 metals, its reflectance near 633 nm missed the measured one by 4 percentage points in the median, but by 19 to 28 in copper, TiN and AuAl₂, and in an earlier test by 38 in VN."}, "notes": ["The spectrum is that of independent particles, without local fields or spin–orbit coupling. The free electrons' damping isn't calculated, but taken as 0.1 eV. The transitions between bands are smeared by 0.1 eV, and their lifetimes, which would smooth peaks and dips, are left out.", "A reflectance is a flat surface's at normal incidence, and the colour is that of its mirror reflection in daylight. They and ε are means over polarisations. The film is free-standing and has that mean ε, and the sunlight is AM1.5G. The sphere is far smaller than the wavelength, and a value for a range is a mean over photon energy. The dip is the lowest clear local minimum from 390 to 750 nm, and its place is only rough.", "The lowest plasmon is taken as the first energy at which ε₁ rises through zero with an ε₂ under 2, or under 5 if that zero is sharp. The strongest peak of energy loss can lie far higher. Over 8 eV ε₁ often grazes zero, so the plasmon can be many eV wide, and another zero could have counted. Its energy hasn't been tested against measurement."], "structure": {"cell": {"a": 7.114}, "sites": [["Ni", "3c", 0, 0.5, 0.5], ["Ni", "6e", 0.2677, 0, 0], ["Ni", "12j", 0.5, 0.2102, 0.2102], ["In", "1b", 0.5, 0.5, 0.5], ["B", "8g", 0.2072, 0.2072, 0.2072], ["B", "12i", 0, 0.3017, 0.3017]], "relaxed_in": "r²SCAN", "starting_structure": "a measured one from the Crystallography Open Database"}, "values": {"unscreened_plasma_energy_of_free_electrons_eV": 2.52, "lowest_plasmon_eV": 11.74, "interband_onset_eV": null, "reflectance_percent": {"450 nm": 43, "550 nm": 45, "633 nm": 48, "650 nm": 50}, "permittivity_at_633_nm": {"ε1": -0.23, "ε2": 14}, "dip_in_reflectance": {"wavelength_nm": 520, "reflectance_percent": 40}, "interband_ε2": {"0.5 eV": 63, "0.75 eV": 27, "1 eV": 25, "1.25 eV": 24, "1.5 eV": 23, "2 eV": 14, "3 eV": 10, "5 eV": 8.5}, "plasmonic_quality_−ε1/ε2_at_633_nm": 0.02, "colour_CIELAB": {"L*": 72, "a*": 4, "b*": 2, "C*": 4}, "sunlight_absorbed_by_an_opaque_piece_percent": 48, "daylight_through_a_10_nm_film_percent": 34, "absorption_of_a_small_sphere_in_water_um2_per_um3": {"400 to 700 nm": 19, "700 to 1350 nm": 6.0}, "mean_interband_ε2_from_800_to_2500_nm": 29}, "ground_state": {"method": "r²SCAN", "program": "dft", "energy_above_hull_meV_per_atom": 5, "magnetic_order": "none"}, "notes_on_the_results": {"notes": ["The mean ε₁ first rises through zero at 1.04 eV, but with an ε₂ of 24 that is too damped to count as a plasmon. The lowest zero that is sharp, or has little loss, is the plasmon at 11.74 eV.", "The mean ε₂ of the transitions between bands is already over 1 at 0.3 eV, the lowest energy that is looked at, so no onset is given. A clear window, in which it stays under 1 just above the plasmon, is looked for only where the plasmon lies under 5 eV.", "The absorption of a small sphere of it in water has no strong, clear peak between 0.5 and 5 eV, but rises to 46 μm² per μm³ by 5 eV. The sphere's plasmon needs ε₁ near −3.5 and a small ε₂."]}, "run_times": {"this_property": ["r²SCAN single point with independent-particle optics (42 atoms, 256 k-points, 460 bands, k·p interpolation between the k-points): 92 s on 16 vCPUs (AMD EPYC)."]}}